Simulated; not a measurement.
{"material": "amorphous Hf₄₀Zr₄₀Y₂₀ oxynitride with 19% N", "family": "amorphous high-κ oxides", "design": {"base": "Y", "second": "Hf", "second_percent": 40, "third": "Zr", "third_percent": 40, "fourth": null, "fourth_percent": 0, "nitrogen": 19}, "nominal_atomic_percent": {"Hf": 14.62, "N": 12.05, "O": 51.39, "Y": 7.31, "Zr": 14.62}, "method": "One cell of this glass, which learned potentials quenched from the melt and DFT then relaxed. One cell's values scatter about the glass's. Springs kept the hot anions from pairing. So fast a quench leaves more disorder than a real glass has, and the composition may really crystallise or unmix. VASP then calculated the cells in r²SCAN+rVV10 at one k-point, without spin. A cell counts as relaxed if no force is over 0.15 eV/Å. A learned potential proposes how the ions follow a strain or a field, and directions in which it slides are pinned. That can leave one cell's modulus a fifth too high. The moduli are Voigt's averages, an upper bound. Neighbours are counted within 1.32 times the cation's usual distance to its three nearest anions, and their means are over the cations. The mean bond length averages each kind of bond's median. The formation energy is from the elements' crystals and molecules, whose runs had their own cutoff and k-meshes, with no correction. The electrons' responses are plain r²SCAN's. The spectrum is of independent electrons on a finer mesh, with the empty bands raised by HSE06's shift. Tauc's line is fitted where α is 30,000 to 200,000 per cm, and no gap is given where it ends well below the cells' lowest transitions. The index is at 633 nm, from ε∞ in a finite field, with that spectrum's dispersion.", "check_against_measurements": {"summary": "Against measurements on dense films and bulk glasses of oxides and oxynitrides, this method's mean error, and its root-mean-square error in a change, were: density 1% low and 5% (45 cases); Young's modulus 18% low and 21% (29 cases); index 1% high and 3% (34 cases); dielectric constant κ 3% low and 37% (76 cases); Tauc gap 13% low and 23% (31 cases, and 1 with no value). Over amorphous materials of all sorts, they were 1% high and 2% for 50 bond lengths, and 1% high and 13% for 53 coordination numbers. No formation energy or thermal conductivity was compared.", "properties": {"density": {"bar": "met", "least_change_taken_as_resolved": "12%"}, "Young's modulus": {"bar": "missed, with an error in a change of 21% (23% among films), against a bar of 11% and 64% for predicting no change", "least_change_taken_as_resolved": "26%"}, "refractive index": {"bar": "missed, with an error in a change of 4.1% among films, against a bar of 3.5% and 19% for predicting no change", "least_change_taken_as_resolved": "7%"}, "dielectric constant κ": {"bar": "missed, with an error in a change of 37% (45% among films), against a bar of 15% and 90% for predicting no change", "least_change_taken_as_resolved": "57%"}, "Tauc gap": {"bar": "missed, with an error in a change of 23%, against a bar of 9% and 39% for predicting no change", "least_change_taken_as_resolved": "26%"}, "mean bond length": {"bar": "missed, with an error in a change of 2.7% among films, against a bar of 2% and 22% for predicting no change", "least_change_taken_as_resolved": "4%"}, "mean coordination number": {"bar": "missed, with an error in a change of 13% (15% among films), against a bar of 10% and 69% for predicting no change", "least_change_taken_as_resolved": "17%"}}}, "known_limit": "In the comparison with measurements, five of nine films with much La or Zr had a calculated κ of 1.6 to 1.8 times the measured one, though two of LaLuO₃ had a third too little. So a rise in κ that comes from adding either may not be real.", "atoms_in_the_cell": {"Hf": 14, "N": 12, "O": 52, "Y": 8, "Zr": 15}, "density_g_per_cm3": 7.069, "youngs_modulus_gpa": 142.952, "mean_coordination": 6.351, "mean_bond_length_angstrom": 2.179, "formation_energy_ev_per_atom": -3.335, "static_dielectric_constant": 23.906, "refractive_index": 2.266, "tauc_gap_ev": 3.641, "bulk_modulus_gpa": 131.856, "shear_modulus_gpa": 54.177, "electronic_dielectric_constant": 4.898, "hse06_gap_between_levels_at_gamma_ev": 3.854, "failures": [], "structure_from_the_learned_potential": {"cubic_cell_side_angstrom": 10.954, "positions_angstrom": {"Hf": [[2.188, 0.78, 4.736], [8.173, 9.475, 1.62], [10.775, 3.799, 9.781], [7.456, 7.59, 6.978], [8.46, 9.194, 9.556], [1.49, 5.942, 1.215], [4.647, 9.147, 6.221], [7.714, 5.435, 9.536], [5.649, 10.665, 9.248], [3.747, 5.678, 3.789], [5.109, 8.055, 0.796], [8.467, 2.212, 4.196], [10.578, 6.968, 9.416], [10.727, 0.41, 9.844]], "N": [[3.799, 9.207, 1.835], [9.144, 2.03, 2.299], [1.065, 8.659, 5.277], [3.755, 10.291, 4.747], [6.943, 1.24, 9.467], [9.729, 5.426, 10.602], [5.587, 3.205, 6.768], [9.969, 1.011, 4.813], [2.624, 5.018, 5.438], [5.036, 0.053, 7.223], [8.6, 7.169, 8.697], [9.693, 0.064, 7.972]], "O": [[6.593, 8.893, 5.431], [3.81, 6.399, 10.751], [3.251, 5.746, 8.082], [7.322, 3.654, 0.288], [2.309, 4.556, 2.524], [9.356, 8.944, 6.346], [2.294, 6.985, 2.764], [4.841, 4.013, 3.073], [6.87, 6.303, 0.268], [8.803, 3.878, 8.628], [0.31, 5.09, 8.24], [7.555, 5.247, 2.644], [9.023, 10.686, 10.949], [3.803, 1.033, 1.501], [3.09, 3.156, 8.624], [4.374, 3.598, 0.633], [0.295, 3.418, 6.156], [3.672, 7.572, 4.911], [5.468, 5.71, 5.005], [9.251, 3.986, 4.582], [1.421, 2.198, 3.373], [10.471, 9.03, 9.326], [0.722, 0.448, 0.738], [5.469, 7.368, 7.315], [2.891, 2.147, 6.219], [4.031, 0.628, 9.847], [0.618, 2.14, 8.602], [9.026, 8.038, 0.339], [8.623, 7.686, 2.8], [3.087, 8.58, 7.383], [7.244, 5.456, 7.354], [5.743, 4.563, 9.173], [1.517, 10.471, 9.181], [1.454, 10.525, 3.264], [1.59, 4.394, 10.767], [10.764, 5.754, 2.285], [7.15, 9.464, 8.035], [8.347, 6.722, 5.384], [4.108, 8.909, 10.023], [9.646, 9.978, 2.851], [6.713, 1.013, 4.648], [4.002, 1.718, 3.95], [6.635, 9.246, 10.668], [5.07, 6.503, 2.27], [0.087, 6.117, 5.379], [1.319, 7.322, 10.62], [0.954, 7.553, 7.927], [1.161, 0.271, 6.503], [9.844, 2.177, 10.509], [6.373, 8.842, 2.365], [7.026, 0.353, 1.631], [8.3, 2.119, 6.626]], "Y": [[9.397, 4.994, 6.479], [5.208, 10.867, 2.815], [0.493, 4.284, 4.033], [2.759, 0.987, 8.159], [2.741, 10.526, 0.318], [7.903, 10.7, 6.303], [10.042, 7.971, 4.48], [6.736, 7.111, 3.815]], "Zr": [[10.71, 0.723, 2.605], [7.059, 2.76, 8.165], [8.028, 1.733, 0.494], [5.015, 1.595, 5.765], [10.382, 1.604, 6.761], [1.995, 3.975, 7.084], [3.363, 2.753, 2.338], [0.229, 9.514, 7.263], [1.898, 7.062, 6.103], [6.013, 4.719, 1.473], [3.788, 4.457, 9.922], [2.628, 8.894, 3.564], [8.896, 6.197, 1.436], [2.889, 7.57, 9.172], [5.2, 5.268, 6.918]]}}, "structure_relaxed_by_dft": {"cubic_cell_side_angstrom": 10.943, "positions_angstrom": {"Hf": [[2.173, 0.778, 4.724], [8.184, 9.451, 1.593], [10.752, 3.807, 9.765], [7.445, 7.577, 6.964], [8.457, 9.232, 9.509], [1.527, 5.945, 1.215], [4.64, 9.122, 6.216], [7.693, 5.444, 9.525], [5.635, 10.624, 9.238], [3.752, 5.66, 3.791], [5.127, 8.026, 0.788], [8.431, 2.223, 4.182], [10.548, 6.999, 9.441], [10.727, 0.42, 9.841]], "N": [[3.814, 9.183, 1.834], [9.149, 2.063, 2.297], [1.069, 8.66, 5.294], [3.746, 10.287, 4.748], [6.957, 1.199, 9.46], [9.692, 5.418, 10.573], [5.596, 3.199, 6.77], [9.935, 1.014, 4.791], [2.647, 5.004, 5.448], [5.03, 0.057, 7.218], [8.585, 7.193, 8.693], [9.661, 0.048, 7.975]], "O": [[6.576, 8.871, 5.41], [3.779, 6.397, 10.775], [3.229, 5.752, 8.089], [7.303, 3.651, 0.252], [2.32, 4.552, 2.526], [9.349, 8.922, 6.329], [2.286, 6.975, 2.786], [4.858, 3.99, 3.075], [6.847, 6.317, 0.27], [8.792, 3.886, 8.601], [0.306, 5.075, 8.225], [7.555, 5.228, 2.636], [9.031, 10.682, 0.006], [3.831, 1.018, 1.506], [3.079, 3.147, 8.619], [4.365, 3.599, 0.631], [0.279, 3.408, 6.142], [3.666, 7.563, 4.916], [5.465, 5.702, 5.003], [9.234, 3.986, 4.586], [1.408, 2.193, 3.357], [10.473, 9.047, 9.331], [0.741, 0.493, 0.731], [5.446, 7.36, 7.31], [2.879, 2.139, 6.213], [4.027, 0.617, 9.84], [0.608, 2.123, 8.592], [9.068, 8.022, 0.315], [8.615, 7.683, 2.787], [3.07, 8.595, 7.388], [7.228, 5.473, 7.356], [5.721, 4.57, 9.161], [1.527, 10.452, 9.177], [1.457, 10.505, 3.249], [1.581, 4.391, 10.758], [10.769, 5.767, 2.272], [7.124, 9.452, 8.001], [8.342, 6.706, 5.373], [4.144, 8.897, 10.014], [9.653, 9.966, 2.827], [6.695, 1.008, 4.634], [3.981, 1.726, 3.953], [6.668, 9.24, 10.658], [5.06, 6.484, 2.275], [0.102, 6.107, 5.369], [1.315, 7.331, 10.626], [0.941, 7.547, 7.935], [1.146, 0.28, 6.49], [9.819, 2.183, 10.495], [6.376, 8.814, 2.341], [7.045, 0.352, 1.654], [8.276, 2.091, 6.626]], "Y": [[9.397, 4.993, 6.479], [5.224, 10.842, 2.821], [0.47, 4.264, 4.008], [2.761, 0.979, 8.153], [2.736, 10.515, 0.335], [7.889, 10.683, 6.275], [10.044, 7.951, 4.464], [6.736, 7.096, 3.81]], "Zr": [[10.696, 0.737, 2.606], [7.053, 2.752, 8.182], [8.019, 1.725, 0.483], [4.991, 1.605, 5.763], [10.353, 1.595, 6.756], [1.981, 3.957, 7.08], [3.362, 2.742, 2.33], [0.234, 9.495, 7.259], [1.893, 7.047, 6.111], [6.006, 4.711, 1.472], [3.767, 4.455, 9.916], [2.633, 8.885, 3.561], [8.906, 6.187, 1.434], [2.879, 7.582, 9.172], [5.174, 5.261, 6.912]]}}, "run_times": ["melt and quench on the learned potential PET-MAD-S 1.6 (with VASP's single points, to correct its pressure), 6 runs (96 to 104 atoms): 4,488 to 13,851 s each on 4 vCPUs (AMD EPYC).", "r²SCAN+rVV10 relaxation in VASP, 6 runs (96 to 104 atoms): 276 to 2,004 s each on 16 vCPUs (AMD EPYC, Intel Xeon).", "r²SCAN response to a field in VASP, 4 runs (96 to 104 atoms): 943 to 3,482 s each on 16 vCPUs (AMD EPYC, Intel Xeon).", "r²SCAN+rVV10 force constants in VASP, 4 runs (96 to 104 atoms): 261 to 877 s each on 16 vCPUs (AMD EPYC, Intel Xeon).", "r²SCAN+rVV10 elastic constants in VASP, 6 runs (96 to 104 atoms): 711 to 1,270 s each on 16 vCPUs (AMD EPYC).", "HSE06 levels in VASP, 4 runs (96 to 104 atoms): 236 to 328 s each on 16 vCPUs (AMD EPYC).", "r²SCAN optical spectrum in VASP, 4 runs (96 to 104 atoms): 529 to 866 s each on 16 vCPUs (AMD EPYC, Intel Xeon)."]}